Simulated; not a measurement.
{"formula": "NbRuAs", "space_group": "P-62m", "property": "Mössbauer parameters", "of": {"nucleus": "99Ru"}, "method": {"name": "r²SCAN", "program": "dft", "known_error": "In our tests its isomer shifts missed 11 measured ones by 0.06 mm/s on average, of a range of 1.9."}, "notes": ["The parameters are for atoms at rest. Velocities are for the γ ray of 89.4 keV. The coupling is eQVzz, for the excited level's tabulated quadrupole moment Q of +231 mb (Stone, IAEA, INDC(NDS)-0833, 2021).", "The hyperfine field rests on the calculated magnetic order, leaves out its orbital and dipolar parts, which can be as large, and isn't given as a value. In our tests on two oxides, with parallel spins, it was 0.9 and 2.9 times the measured one.", "The isomer shift is against Ru metal, from the density at the nucleus by a straight line that is fitted to the measured shifts of 11 sites. Four of those are complex ions, which we calculated in salts of our own choice. We haven't compared this nucleus's calculated couplings with measured ones.", "The gradients are those of the magnetic state, whose order, uneven filling of the orbitals or slight distortion can give a site a gradient or an asymmetry that the structure's symmetry forbids."], "caution": "The crystal's structure or ground state is in some doubt; see the notes after the results.", "structure": {"cell": {"a": 6.415, "c": 3.882}, "sites": [["Nb", "3f", 0.4132, 0, 0], ["Ru", "3g", 0.7472, 0, 0.5], ["As", "1a", 0, 0, 0], ["As", "2d", "1/3", "2/3", 0.5]], "relaxed_in": "r²SCAN", "starting_structure": "a calculated one from the Open Quantum Materials Database"}, "values": {"sites": {"Ru": {"isomer_shift_mm_per_s": -0.48, "quadrupole_coupling_mm_per_s": 0.3, "Vzz_1e21_V_per_m2": 3.86, "asymmetry": 0.1, "Vzz_axis": "at right angles to c", "contact_hyperfine_field_T": null}}}, "ground_state": {"method": "r²SCAN", "program": "dft", "energy_above_hull_meV_per_atom": 115, "magnetic_order": "ferromagnetic"}, "notes_on_the_results": {"notes": ["At Ru the calculation gives a contact hyperfine field of −6.1 T, counted as positive along the crystal's net spin moment.", "By Löwdin's projections, Ru's d orbitals hold 7.47 electrons, and dxy + dx²−y² − (dxz + dyz)/2 − dz² is +0.17, with z along the axis of Vzz. These counts move charge from anions to cations, so they compare only between sites with like neighbours, and to about 0.03 electron. A positive imbalance makes Vzz more positive, but uneven p orbitals, which aren't counted, often outweigh it.", "The remaining notes are on the crystal's structure and ground state.", "The crystal lies 115 meV per atom above another structure of this formula, one built by analogy with a form of NbRuSb, in space group F-43m.", "DFT often gives a metal weak moments that the real one lacks, so this one's may not be real."]}, "run_times": {"this_property": ["r²SCAN single point with electric field gradients, 2 runs (9 atoms, spin-polarised): 76 s (1,600 k-points) and 2.8 min (3,549 k-points) on 16 vCPUs (Intel Xeon).", "r²SCAN single point (9 atoms, 832 k-points, spin-polarised): 2.1 min on 4 vCPUs (Intel Xeon).", "Together these used 74 vCPU-minutes."]}}